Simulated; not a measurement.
{"formula": "CaLa2Ni9", "space_group": "R3m", "property": "electric field gradients and quadrupole couplings", "method": {"name": "r²SCAN", "program": "our DFT code", "known_error": "In our tests on 74 crystals, none a known magnet or with a U, 83 quadrupole couplings lay typically 10% from the measured ones, but small ones can be far off, and in four salts with nearly degenerate d orbitals Fe's Mössbauer splittings were mostly 1.6 to 3 times too large."}, "notes": ["The gradients are for atoms at rest. Vzz is the tensor's principal value of largest size. A coupling is the size of eQVzz/h, for the isotope's tabulated quadrupole moment Q (Stone, IAEA, INDC(NDS)-0833, 2021). A site's number counts its element's sites in the structure's order.", "The gradients are those of the magnetic state, whose order, uneven filling of the orbitals or slight distortion can give a site a gradient or an asymmetry that the structure's symmetry forbids. Where it makes a site's atoms differ, the largest is given. An NQR line leaves out the hyperfine field of that order, which would split it."], "caution": "Some of these results are doubtful; see the notes after them.", "structure": {"cell": {"a": 5.01, "c": 24.444}, "sites": [["Ca", "3a", 0, 0, 0], ["La", "3a", 0, 0, 0.1378], ["La", "3a", 0, 0, 0.2796], ["Ni", "3a", 0, 0, 0.4723], ["Ni", "3a", 0, 0, 0.6407], ["Ni", "3a", 0, 0, 0.8073], ["Ni", "9b", 0.1663, 0.8337, 0.5538], ["Ni", "9b", 0.1675, 0.8325, 0.3925]], "relaxed_in": "r²SCAN", "starting_structure": "a guess, made by putting other elements into another crystal's structure, and relaxing or resizing it with learned potentials"}, "values": {"sites": {"Ca": {"Vzz_1e21_V_per_m2": -0.03}, "La1": {"Vzz_1e21_V_per_m2": 12.7, "asymmetry": 0.0, "Vzz_axis": "along c", "isotope": "139La", "quadrupole_coupling_size_MHz": 63.3, "highest_NQR_line_MHz": 13.6}, "La2": {"Vzz_1e21_V_per_m2": 0.51, "asymmetry": 0.0, "Vzz_axis": "along c", "isotope": "139La", "quadrupole_coupling_size_MHz": 2.53, "highest_NQR_line_MHz": 0.542}, "Ni1": {"Vzz_1e21_V_per_m2": -0.78, "asymmetry": 0.0, "isotope": "61Ni", "quadrupole_coupling_size_MHz": 3.07, "highest_NQR_line_MHz": 1.54}, "Ni2": {"Vzz_1e21_V_per_m2": -3.45, "asymmetry": 0.0, "isotope": "61Ni", "quadrupole_coupling_size_MHz": 13.5, "highest_NQR_line_MHz": 6.76}, "Ni3": {"Vzz_1e21_V_per_m2": -0.89, "asymmetry": 0.0, "isotope": "61Ni", "quadrupole_coupling_size_MHz": 3.49, "highest_NQR_line_MHz": 1.75}, "Ni4": {"Vzz_1e21_V_per_m2": -3.61, "asymmetry": 0.81, "isotope": "61Ni", "quadrupole_coupling_size_MHz": 14.2, "highest_NQR_line_MHz": 7.81}, "Ni5": {"Vzz_1e21_V_per_m2": -2.19, "asymmetry": 0.25, "isotope": "61Ni", "quadrupole_coupling_size_MHz": 8.58, "highest_NQR_line_MHz": 4.34}}}, "ground_state": {"method": "r²SCAN", "program": "our DFT code", "energy_above_hull_meV_per_atom": 4, "magnetic_order": "ferromagnetic", "kind_of_order_is_decided_in_this_method": false}, "notes_on_the_results": {"notes": ["The gradient at Ni1, Ni2, Ni3, Ni4 and Ni5 is less sure than the known error says. In our repeats of gradients over 0.3 × 10²¹ V/m² that passed our other checks, our DFT code's and VASP's sizes differed by over a quarter at 17 of 48 sites of Ni and 12 of 44 of Ir, against 4% of all others.", "At Ca, Ni1, Ni2, Ni3, Ni4 and Ni5, a coarser mesh of k-points may change the gradient by up to a quarter, or by 0.04 × 10²¹ V/m² where it is small.", "At Ca the asymmetry comes out as 0.00, and 43Ca's coupling and highest NQR line as 0.032 and 0.007 MHz. Only Vzz is given as a value, and it shows only that the gradient is near zero, since in a metal so small a one may be mostly the k-mesh's noise.", "Where the asymmetry is near 1, Vzz's sign and axis say little.", "The remaining notes are on the crystal's structure and ground state.", "Learned potentials relaxed some other structures of this formula and put them higher, and DFT didn't calculate them, so one may still be lower.", "The magnetic order is undecided, since the lowest states are too close to rank with confidence. DFT often gives a metal weak moments that the real one lacks, so this one's may not be real."]}, "run_times": {"this_property": ["Our DFT code, r²SCAN single point with electric field gradients, 2 runs (12 atoms, spin-polarised): 65 s (500 k-points) and 2.0 min (1,323 k-points) on 16 vCPUs (AMD EPYC)."]}}